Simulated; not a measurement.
{"formula": "Na2LaReN4", "space_group": "Pmn2_1", "property": "orbital make-up of the electronic states", "method": {"name": "r²SCAN, with Löwdin's projections of the states", "program": "our DFT code", "known_error": "In our tests on 61 crystals, our DFT code and VASP agreed within 0.05 eV on a centre and 1 point on a share nine times in ten, but another choice of orbitals often changes a share by 10 to 60% of itself, and typically moves a centre by 0.1 eV, or by 0.3 for an early metal's d and 0.7 for a metal's p."}, "notes": ["Our DFT code projects the states on free atoms' orbitals, made orthogonal by Löwdin's method, and our own script averages over energy, so counts and shares are approximate.", "A shell's centre is the mean energy of the middle 80% of its filled states, over all its element's atoms, and its marks are the means around their 10% and 90% points. Its count includes its share of the bonds, so a formally empty shell has one too.", "What a shell has below the lowest energy that is counted, as in the 2s bands of N, O and F, is left out, so its count can be short.", "Energies are from the valence-band top, and states are counted down to −12 eV. A shell may have gaps between its marks, so its centre is a mean and needn't be a level. Weight in a distant band can pull a mark far out, and the centre too.", "The shares of the highest filled and the lowest empty state are means over any states that are degenerate with them. Those within 0.3 eV can differ, since a flatter band nearby can outweigh that state.", "The rest of the states lies in shells that aren't named, such as most elements' outer s, or in no orbital, as between the atoms. Most metals' empty p shells aren't projected on, so their neighbours' counts and shares take in part of that weight.", "The d shell of La is wide enough to take in part of the neighbours' states, so its weight in the filled states can be too high.", "The f shell of La is empty in the free atom, so its count is mixed in from other states, and its weight in the filled states depends much on the projection.", "r²SCAN puts the empty f levels of La too low, so their share of the lowest empty states can be too high.", "These states are calculated without spin–orbit coupling, which would split Re 5d.", "The remaining notes are on the crystal's structure and ground state.", "The gap in r²SCAN is typically 20 to 30% too narrow, by our tests."], "structure": {"cell": {"a": 7.184, "b": 6.731, "c": 5.608}, "sites": [["Na", "4b", 0.2424, 0.1481, 0], ["La", "2a", 0, 0.3728, 0.4927], ["Re", "2a", 0, 0.6826, 0.0234], ["N", "2a", 0, 0.4175, 0.9546], ["N", "2a", 0, 0.6923, 0.3441], ["N", "4b", 0.2122, 0.8018, 0.9183]], "relaxed_in": "r²SCAN", "starting_structure": "a calculated one from the Alexandria database"}, "values": {"filled_shells": {"La 5d": {"electrons_per_atom": 1.4, "centre_eV": -2.3, "lower_mark_eV": -4.2, "upper_mark_eV": -0.6}, "La 4f": {"electrons_per_atom": 0.2, "centre_eV": -1.41, "lower_mark_eV": -3.8, "upper_mark_eV": -0.3}, "Re 5d": {"electrons_per_atom": 4.2, "centre_eV": -4.0, "lower_mark_eV": -4.3, "upper_mark_eV": -3.6}, "N 2p": {"electrons_per_atom": 4.1, "centre_eV": -2.03, "lower_mark_eV": -4.1, "upper_mark_eV": -0.3}}, "shares_within_0.3_eV_of_the_valence_band_top_percent": {"N 2p": 92, "La 5d": 3, "La 4f": 1, "the rest": 4}, "shares_within_0.3_eV_of_the_conduction_band_bottom_percent": {"Re 5d": 34, "N 2p": 21, "La 5d": 20, "La 4f": 7, "the rest": 17}, "shares_of_the_highest_filled_state_percent": {"N 2p": 92, "La 5d": 3, "La 4f": 1, "the rest": 4}, "shares_of_the_lowest_empty_state_percent": {"Re 5d": 38, "N 2p": 23, "La 5d": 15, "La 4f": 6, "the rest": 18}}, "ground_state": {"method": "r²SCAN", "program": "our DFT code", "energy_above_hull_meV_per_atom": 0, "magnetic_order": "none"}, "run_times": {"this_property": ["Our DFT code, r²SCAN single point with density of states (16 atoms, 80 k-points, 720-point k-mesh for the density of states): 63 s on 16 vCPUs (Intel Xeon)."]}}